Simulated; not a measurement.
{"title": "Selective deposition: Hf(NMe₂)₄ [tetrakis(dimethylamido)hafnium] on a layer of the inhibitor hexyne [3-hexyne] on bare Ru(0001)", "layer": {"each_molecule_binds_by": "hexyne → C₆H₉* + ½ H₂", "molecules_in_the_full_cell": 5, "molecules_per_nm2": 3.2, "note": "The layer is taken as given here, whether or not it would form and last at a process's temperature."}, "notation": "A star marks what is bound to the surface, and an inhibitor's group is written as its formula in square brackets.", "series": [{"series": "Selective deposition: Hf(NMe₂)₄ [tetrakis(dimethylamido)hafnium] on a layer of hexyne [3-hexyne] on each surface", "what_changes": "the surface"}, {"series": "Selective deposition: each precursor on a layer of hexyne [3-hexyne] on bare Ru(0001)", "what_changes": "the precursor"}, {"series": "Selective deposition: Hf(NMe₂)₄ [tetrakis(dimethylamido)hafnium] on a layer of each inhibitor on bare Ru(0001)", "what_changes": "the inhibitor"}], "method": {"slab": "The slab was cut from the bulk crystal, with 4 atomic layers. The lowest 2 are held at the bulk's places. Its pattern was then repeated in a wider cell. Learned potentials proposed the layer's packing. For this record DFT relaxed all but the 50 held atoms of the slab's 175 (Ru₁₀₀C₃₀H₄₅), in a periodic cell of 13.49 by 13.49 Å at 120° (1.57 nm²) that is 30 Å high. Those atoms and that height are the full layer's.", "dft": "Plane-wave PAW DFT, with a cutoff of 510 eV (around which the plane waves fade out), a 2×2 mesh of k-points shifted from Γ by 0.5 and 0.5 of a step, Gaussian smearing of 0.2 eV and a dipole correction. Each gas is one molecule in a box, at the same cutoff. Structures were converged on r²SCAN+rVV10's own forces, to 0.05 eV/Å, or at worst 0.1, unless a doubt says otherwise, by our optimiser, in which a learned potential only chooses the next point. Each energy is then a single point with a search for lower electronic states, magnetic ones included. The values in optB88-vdW and rev-vdW-DF2 are such single points on r²SCAN+rVV10's structures, and not those methods' own minima or saddles.", "search": "The structures were proposed by the potential PET-MAD (PET-MAD-S 1.6, learned from r²SCAN without spin), with D3(BJ) added. For binding, the whole precursor was dropped on the layer from up to 26 starts, and the lowest were briefly annealed with the layer. A reaction's own start counts as bound too, unless the potential's way in to it has a hump that would hinder it. A lower start behind such a hump is noted, or listed as a reaction if it binds by over 1.8 eV. Each search's energies count from the lowest, in DFT, of a few forms of the layer alone, among them any lower one that it had itself made. These reactions were searched, unless a note says otherwise: the sort that is fastest on the clean face and up to two others, at the roomiest places that the layer leaves, and the likeliest of a few sorts of attack on the inhibitor. For each, the precursor was lowered into the layer from up to 26 starts, held with its bonds half made, and annealed. The lowest structures were climbed to saddles, or scanned along those bonds. Where the top was low, the precursor was also drawn back out by stages, to look for a higher point on its way in. DFT then converged the best path's top and its products, but didn't follow the path between them. A saddle has a negative curvature in DFT along the reacting bonds, and may have soft unstable motions besides. Where none was reached, the top is a structure that springs held, without the springs' energy, which can lie above or below the true saddle. Where the way in has a top too, the values are for the one whose free energy at 500 K is estimated to be higher, and each rate takes whichever is higher by its own method and temperature. A second learned potential also annealed some of the best structures, and its structure is used where DFT found that clearly lower. A lower pose or path, or another reaction altogether, may exist.", "states": "All of these are r²SCAN+rVV10's, unless a key names another method. An atom's number is its place in the cell, and a bonded neighbour is any atom within about 1.3 times the sum of the covalent radii, which at a saddle can be a mere contact. Energies count from the surface before the step, with any arriving gas far away. Atoms' moments are Hirshfeld's. The dipole is the whole cell's, and is positive where its positive end is on top. The room above a site is the mean distance to the inhibitors' nearest heavy atom from points 1.5, 3 and 4.5 Å above it, each counted up to 6 Å. Positions are those of the precursor and the atoms that hold it, with the vacuum along +z.", "rates": "Rates are by transition-state theory, from each named method's energies on r²SCAN+rVV10's structures, with a value for each temperature. The spread is the range of the methods' logarithms. rev-vdW-DF2 and optB88-vdW are close kin, so their agreement shows little. Gases are ideal, with their translation, rigid rotation, symmetry number and spin. Estimated vibrations come from a rule of ours, which turns a gas's rigid motions into soft vibrations and is fitted to calculated ones, so their prefactors are only typical ones. On 919 calculated states, most of them outside that fit, it misses the free energy's thermal part by 12% on average (about 13-fold in a rate at 280 °C), and by far more with bulky ligands, so it's shifted to match a like calculated state where there is one. For a bulky precursor that is bonded or reacting on an insulator's layer, that shift instead comes from fits of ours to how tightly its structure is held, made on about 4,000 calculated states. With each face left out in turn, they miss those states' thermal part by 5% on average (about threefold in a rate at 250 °C). They're less sure in the most crowded states, and at a top that is no saddle. On a conductor's layer the same fits are used, and are less sure, since they were made on insulators. They're corrected there by half of their mean miss on the clean face, for that precursor or else for others. Every site is taken to cover 0.2 nm², to match the calculated one, to ignore its neighbours and to trap each molecule that strikes it while it's empty. Desorption follows from that by detailed balance. “At once” marks a constant over kT/h, about 10¹³ s⁻¹, where this theory fails and no spread is given. A reaction's rate is how fast an unreacted site is converted for good, if that were its only reaction. A product can fall back until its by-product leaves, or until a further step uses it up, which is assumed to take a second. Only the time that a site spends unreacted is counted, so a rate can exceed that step's. An H atom that splits off an arriving molecule on a metal is assumed not to return. The rate includes the wait for a molecule, so it can't exceed the collisions, and methods that all reach that limit may still differ on the barrier. Tunnelling, other conformers and a weakly bound molecule's free gliding are left out, so the spread isn't the whole error. These are single steps on an ideal face, and not rates of growth."}, "known_errors": ["This method's transition states missed our check against measurements: r²SCAN+rVV10 put 18 of 19, mostly of small molecules on silicon and metals, lower against the gas than experiments do, and was off by 0.38 eV on average (76% of their mean size, or 3.7 decades in a rate at 250 °C), and rev-vdW-DF2 by 0.30 eV (59%). A second check judged r²SCAN+rVV10's mean errors by pass marks that we fixed beforehand. Its measurements are mostly of small molecules, and its desorptions mostly of weakly bound ones, near 200 K. The 55 free-energy barriers to desorption from metals were 22% off, mostly too high, which passes, but is no better than guessing one value for all (rev-vdW-DF2 was 30% off, mostly too low, and misses). Without Au and Ag r²SCAN+rVV10's error is 32%, which would miss. The 31 on bare oxides and graphite were 18% off, which passes (rev-vdW-DF2 was 29% off, and misses). The 20 prefactors of desorption were 1.5 decades off, mostly too high, which only just passes, but is no better than guessing one value for all. The 16 free-energy barriers to a first reaction on metals were 26% off, mostly too low, which misses (rev-vdW-DF2 was 26% off, mostly too low, and misses). The 14 free-energy barriers to a layer's decomposition on metals were 51% off, mostly too high, which misses, and is no better than guessing one value for all (rev-vdW-DF2 was 50% off, and misses). The worst was four times too high, in a perfect layer that left its fragments no free site, and 3 more layers gave no value. The 10 chances that a precursor reacts at a collision were 4.2 decades off, too high in 8, which misses, and is no better than guessing one value for all (rev-vdW-DF2 was 4.0 decades off, too high in 8, and misses). About half of those references are our estimates from the dose that saturates a face, whereas the calculation is for its best site. The 12 chances that H₂ or CH₄ reacts at a collision with a metal were 1.6 decades off, too high in 12, which passes (rev-vdW-DF2 was 1.0 decades off, too high in 10, and passes). The 43 full layers' densities were 27% off, which misses. On metals the outcome was right for 42 of 43 molecules that react on heating, and 18 of 27 that leave whole, which misses. Another 5 of its slowest cases hadn't ended. No rate was checked for a precursor of Mo, Ru or Hf, on a native oxide, or for any precursor on a layer.", "The layer is one packing in a small periodic cell, on an ideal slab, and a missing molecule repeats in every cell. A real layer has a range of gaps, and boundaries and dirt, and can spread aside to make room. A co-reactant can also change it, as by hydrolysing a silane's remaining ligands. So these numbers don't say whether a real film grows. No barrier in a layer has been checked against a measurement.", "Forty cases on layers were searched again, from another seed and with twice the effort. In r²SCAN+rVV10, 76 bound states moved by 0.06 eV on average (5% of the binding), and three were lower by 0.2 to 0.9 eV. 126 reactions' tops moved by 0.15 eV (13% of their mean distance from the gas's level): 12 were lower by 0.2 to 1.3 eV, and 14 higher by 0.2 to 1.0. So the fastest rate at 250 °C moved over a hundredfold on 17 of 75 faces. Both searches share their potentials and their rules for sites, and can miss the same path.", "Outside the rates, energies are electronic ones, extrapolated to no smearing, with no zero-point, thermal or entropy terms and no spin–orbit coupling. They hold for this slab and coverage, and the slab's size wasn't varied for this case.", "These are calculated steps on ideal slabs, and no forecast of whether or where a film grows, even where the methods agree. A rule that we built on such steps called 22 of 50 published cases of selective deposition rightly (44%), where always saying “no selectivity” gets 25."], "on_the_full_layer": {"the_layer_alone": {"room_above_the_roomiest_site_Å": 2.4, "work_function_eV": 3.4, "dipole_e_Å": 1.52}, "binding": {"value": {"quantity": "adsorption energy of the whole precursor, which is negative where it binds", "eV": {"r²SCAN+rVV10": -0.88, "optB88-vdW": -1.07, "rev-vdW-DF2": -0.74}, "agreement": "The slab's 3 methods with dispersion agree on the sign, and span 0.33 eV, or 38% of r²SCAN+rVV10's value."}, "held_by": "no bond or hydrogen bond, going by distances", "shortest_distances_Å": {"its Hf to an inhibitor's H": 3.08}, "height_of_its_Hf_above_the_undisturbed_layer's_highest_heavy_atom_Å": 2.9, "bader_charge_of_the_bound_molecule_e": 0.03}, "reactions": [{"sort": "scission of one of its C–H bonds", "equation": "Hf(NMe₂)₄ → C₈H₂₃HfN₄* + H*, by C–H scission", "outcome": "DFT converged a saddle, which in the learned potential leads from the whole precursor to the products. On the way in between the inhibitors, the potential found no hump that lay above both its own top of the reaction and a level 1.1 eV under the gas.", "doubts": ["Some of these results are doubtful; see the notes after them."], "values": [{"quantity": "energy of the saddle, from the layer and the gas apart", "eV": {"r²SCAN+rVV10": 1.03, "optB88-vdW": 0.97, "rev-vdW-DF2": 1.26}, "agreement": "The slab's 3 methods with dispersion agree on the sign, and span 0.29 eV, or 28% of r²SCAN+rVV10's value."}, {"quantity": "barrier, from the bound precursor to the saddle", "eV": {"r²SCAN+rVV10": 1.91, "optB88-vdW": 2.04, "rev-vdW-DF2": 2.0}, "agreement": "The slab's 3 methods with dispersion span 0.13 eV, or 7% of r²SCAN+rVV10's value."}, {"quantity": "that top less the same reaction's on the clean face, each from its own reactants apart, in its own cell and at its own best site, which needn't be the same one", "eV": {"r²SCAN+rVV10": 4.6, "optB88-vdW": 3.7, "rev-vdW-DF2": 4.09}, "agreement": "The slab's 3 methods with dispersion agree on the sign, and span 0.90 eV, or 20% of r²SCAN+rVV10's value."}, {"quantity": "reaction energy with all the products on the surface, from the layer and the gas apart", "eV": {"r²SCAN+rVV10": 0.39, "optB88-vdW": 0.26, "rev-vdW-DF2": 0.53}, "agreement": "The slab's 3 methods with dispersion agree on the sign, and span 0.27 eV, or 69% of r²SCAN+rVV10's value."}], "states": [{"state": "the reaction's top", "energy_eV": 1.03, "lengths_Å": {"C177–H180": 1.73, "H180–Ru80": 2.95, "C177–Ru80": 3.96}, "height_of_its_Hf_above_the_undisturbed_layer's_highest_heavy_atom_Å": 1.7, "bonded_neighbours_Å": {"Ru80": "9 Ru at 2.54 to 2.75", "C177": "H181 1.07, H182 1.08, N178 1.34", "H180": "Ru76 1.84"}, "bader_charges_e": {"Ru80": -0.02, "C177": 0.54, "H180": -0.15}, "work_function_eV": 2.75, "dipole_e_Å": 2.09}, {"state": "the products on the surface", "energy_eV": 0.39, "lengths_Å": {"C177–H180": 3.84, "H180–Ru80": 1.92, "C177–Ru80": 5.12}, "height_of_its_Hf_above_the_undisturbed_layer's_highest_heavy_atom_Å": 2.8, "bonded_neighbours_Å": {"Ru80": "H180 1.92, 9 Ru at 2.56 to 2.78", "C177": "H182 1.08, H181 1.08, N178 1.33", "H180": "Ru76 1.85, Ru96 1.89, Ru80 1.92"}, "bader_charges_e": {"Ru80": 0.06, "C177": 0.51, "H180": -0.28}, "moments_muB": {"cell": -0.64, "Ru80": 0.0, "C177": -0.34, "H180": 0.0}, "work_function_eV": 2.51, "dipole_e_Å": 2.3}], "positions_Å": {"the reaction's top": "Ru76 -1.31 0.71 12.61; Ru80 1.39 0.76 12.28; Hf176 1.13 -0.89 18.27; C177 -0.40 0.45 15.79; N178 -0.44 -0.34 16.87; C179 -1.74 -0.48 17.52; H180 -0.72 -0.07 14.17; H181 -1.20 1.16 15.66; H182 0.57 0.75 15.43; H183 -2.19 0.50 17.72; H184 -1.64 -0.99 18.48; H185 -2.44 -1.06 16.91; C186 2.07 -3.43 19.77; N187 1.04 -2.77 18.99; C188 -0.13 -3.62 18.82; H189 2.40 -4.36 19.30; H190 2.94 -2.78 19.88; H191 1.71 -3.67 20.78; H192 -0.86 -3.15 18.17; H193 -0.61 -3.84 19.79; H194 0.14 -4.58 18.36; C195 3.69 0.77 19.07; N196 3.08 -0.32 18.33; C197 4.10 -1.09 17.64; H198 4.38 0.39 19.84; H199 2.93 1.38 19.56; H200 4.27 1.43 18.41; H201 3.69 -2.01 17.22; H202 4.56 -0.52 16.82; H203 4.90 -1.38 18.33; C204 0.06 -0.19 21.15; N205 0.40 0.21 19.80; C206 0.11 1.61 19.55; H207 0.29 -1.24 21.30; H208 0.62 0.40 21.89; H209 -1.01 -0.03 21.35; H210 0.35 1.88 18.52; H211 -0.96 1.83 19.71; H212 0.69 2.27 20.21"}, "notes_on_the_results": {"doubts": ["Its product has a HfC₈H₂₃N₄ with no bond to the face or the layer. Whether that would stay wasn't calculated."]}}, {"sort": "scission of its Hf–NMe₂ bond", "equation": "Hf(NMe₂)₄ → Hf(NMe₂)₃* + NMe₂*"}], "not_searched": ["No attack on the inhibitor was searched, since none of the usual sorts suits it and this precursor."], "rates": {"celsius": [150, 250, 350], "gas_pressure_Pa": 10, "log10_collisions_with_a_site_per_second": [4.1, 4.1, 4.0], "the_whole_molecule": {"vibrations": "estimated", "entropy_of_adsorption_J_per_mol_K_at_250_C_and_1_bar": -215, "desorption": {"log10_prefactor_per_second_at_250_C": 19.1, "arrhenius_activation_energy_eV_at_250_C": {"r²SCAN+rVV10": 0.77, "rev-vdW-DF2": 0.63, "optB88-vdW": 0.95}, "log10_rate_constant_per_second": {"r²SCAN+rVV10": [9.9, 11.7, 12.9], "rev-vdW-DF2": [11.5, 13.0, "at once"], "optB88-vdW": [7.7, 9.9, 11.4], "spread": [3.8, 3.1, null]}}, "log10_share_of_sites_taken_if_it_did_not_react": {"r²SCAN+rVV10": [-5.8, -7.6, -8.8], "rev-vdW-DF2": [-7.4, -8.9, -9.9], "optB88-vdW": [-3.6, -5.8, -7.3], "spread": [3.8, 3.1, 2.6]}}, "reactions": [{"equation": "Hf(NMe₂)₄ → C₈H₂₃HfN₄* + H*, by C–H scission", "note": "By r²SCAN+rVV10 at 150 °C its H could return within a second, so its rate holds only if that H is carried off.", "vibrations": "estimated", "over_its_transition_state_from_the_bound_molecule": {"log10_prefactor_per_second_at_250_C": 10.9, "arrhenius_activation_energy_eV_at_250_C": {"r²SCAN+rVV10": 1.71, "rev-vdW-DF2": 1.8, "optB88-vdW": 1.84}, "log10_rate_constant_per_second": {"r²SCAN+rVV10": [-9.4, -5.6, -2.9], "rev-vdW-DF2": [-10.5, -6.5, -3.7], "optB88-vdW": [-11.0, -6.8, -4.0], "spread": [1.6, 1.2, 1.1]}}, "log10_reverse_rate_constant_per_second": {"r²SCAN+rVV10": [3.3, 4.8, 5.9], "rev-vdW-DF2": [2.2, 4.0, 5.1], "optB88-vdW": [2.5, 4.2, 5.3], "spread": [1.1, 0.8, 0.8]}, "log10_chance_that_a_colliding_molecule_reacts_before_it_leaves": {"r²SCAN+rVV10": [-19.3, -17.3, -15.8], "rev-vdW-DF2": [-22.1, -19.5, -17.6], "optB88-vdW": [-18.7, -16.7, -15.3], "spread": [3.4, 2.8, 2.3]}, "log10_rate_per_site_per_second_if_it_were_the_only_reaction": {"r²SCAN+rVV10": [-15.2, -13.2, -11.7], "rev-vdW-DF2": [-18.0, -15.4, -13.6], "optB88-vdW": [-14.6, -12.6, -11.3], "spread": [3.4, 2.8, 2.3]}}, {"equation": "Hf(NMe₂)₄ → Hf(NMe₂)₃* + NMe₂*"}]}}, "on_the_layer_with_one_molecule_missing": {"the_layer_alone": {"room_above_the_roomiest_site_Å": 2.9, "work_function_eV": 3.57, "dipole_e_Å": 1.39}, "binding": {"value": {"quantity": "adsorption energy of the whole precursor, which is negative where it binds", "eV": {"r²SCAN+rVV10": -0.7, "optB88-vdW": -0.84, "rev-vdW-DF2": -0.58}, "agreement": "The slab's 3 methods with dispersion agree on the sign, and span 0.26 eV, or 37% of r²SCAN+rVV10's value."}, "held_by": "no bond or hydrogen bond, going by distances", "shortest_distances_Å": {"its Hf to an inhibitor's H": 3.13}, "height_of_its_Hf_above_the_undisturbed_layer's_highest_heavy_atom_Å": 3.4, "bader_charge_of_the_bound_molecule_e": 0.02, "notes_on_the_results": {"doubts": ["The precursor binds less strongly here than on the full layer. That layer's pose was tried here too, less the missing molecule, and did worse than there."]}}, "reactions": [{"sort": "scission of one of its C–H bonds", "equation": "Hf(NMe₂)₄ → C₈H₂₃HfN₄* + H*, by C–H scission", "outcome": "DFT converged a saddle, which in the learned potential leads from the whole precursor to the products. On the way in between the inhibitors, the potential found no hump that lay above both its own top of the reaction and a level 1.1 eV under the gas.", "values": [{"quantity": "energy of the saddle, from the layer and the gas apart", "eV": {"r²SCAN+rVV10": 0.23, "optB88-vdW": 0.26, "rev-vdW-DF2": 0.47}, "agreement": "The slab's 3 methods with dispersion agree on the sign, and span 0.24 eV, or 104% of r²SCAN+rVV10's value."}, {"quantity": "barrier, from the bound precursor to the saddle", "eV": {"r²SCAN+rVV10": 0.93, "optB88-vdW": 1.11, "rev-vdW-DF2": 1.04}, "agreement": "The slab's 3 methods with dispersion span 0.18 eV, or 19% of r²SCAN+rVV10's value."}, {"quantity": "that top less the same reaction's on the clean face, each from its own reactants apart, in its own cell and at its own best site, which needn't be the same one", "eV": {"r²SCAN+rVV10": 3.8, "optB88-vdW": 2.99, "rev-vdW-DF2": 3.3}, "agreement": "The slab's 3 methods with dispersion agree on the sign, and span 0.81 eV, or 21% of r²SCAN+rVV10's value."}, {"quantity": "reaction energy with all the products on the surface, from the layer and the gas apart", "eV": {"r²SCAN+rVV10": -0.37, "optB88-vdW": -0.16, "rev-vdW-DF2": 0.0}, "agreement": "The slab's 3 methods with dispersion span 0.37 eV, or 100% of r²SCAN+rVV10's value."}], "states": [{"state": "the reaction's top", "energy_eV": 0.23, "lengths_Å": {"C164–H168": 1.67, "H168–Ru78": 1.72, "C164–Ru78": 2.44}, "height_of_its_Hf_above_the_undisturbed_layer's_highest_heavy_atom_Å": 1.5, "bonded_neighbours_Å": {"Ru78": "H168 1.72, C164 2.44, 9 Ru at 2.64 to 2.75", "C164": "H169 1.09, H170 1.12, N163 1.38, Ru78 2.44", "H168": "Ru78 1.72"}, "bader_charges_e": {"Ru78": 0.08, "C164": 0.34, "H168": -0.12}, "work_function_eV": 3.12, "dipole_e_Å": 1.77}, {"state": "the products on the surface", "energy_eV": -0.37, "lengths_Å": {"C164–H168": 2.55, "H168–Ru78": 1.92, "C164–Ru78": 2.14}, "height_of_its_Hf_above_the_undisturbed_layer's_highest_heavy_atom_Å": 1.2, "bonded_neighbours_Å": {"Ru78": "H168 1.92, C164 2.14, 9 Ru at 2.61 to 2.79", "C164": "H169 1.10, H170 1.19, N163 1.40, Ru78 2.14", "H168": "Ru79 1.84, Ru99 1.85, Ru78 1.92"}, "bader_charges_e": {"Ru78": 0.19, "C164": 0.24, "H168": -0.27}, "work_function_eV": 3.2, "dipole_e_Å": 1.7}], "positions_Å": {"the reaction's top": "Ru78 6.78 0.77 12.39; Hf161 6.36 1.01 17.78; C162 7.39 2.65 15.54; N163 6.97 1.29 15.80; C164 7.12 0.37 14.78; H165 8.31 2.70 14.94; H166 6.63 3.22 14.98; H167 7.59 3.18 16.48; H168 5.88 0.12 13.70; H169 6.90 -0.64 15.10; H170 8.11 0.39 14.26; C171 8.22 2.05 20.11; N172 8.00 1.24 18.93; C173 9.20 0.52 18.54; H174 7.31 2.59 20.37; H175 8.51 1.44 20.97; H176 9.02 2.79 19.95; H177 9.03 -0.07 17.63; H178 9.53 -0.17 19.33; H179 10.03 1.21 18.33; C180 4.15 1.99 19.63; N181 5.05 2.36 18.56; C182 4.89 3.75 18.20; H183 4.32 2.59 20.53; H184 4.28 0.94 19.91; H185 3.10 2.13 19.34; H186 5.53 4.02 17.36; H187 3.85 3.96 17.89; H188 5.12 4.42 19.03; C189 6.29 -1.87 19.03; N190 5.70 -0.86 18.19; C191 4.31 -1.16 17.88; H192 7.33 -1.61 19.27; H193 5.75 -1.97 19.99; H194 6.29 -2.86 18.56; H195 3.70 -1.25 18.79; H196 3.86 -0.37 17.26; H197 4.21 -2.10 17.31"}}, {"sort": "scission of its Hf–NMe₂ bond", "equation": "Hf(NMe₂)₄ → Hf(NMe₂)₃* + NMe₂*"}], "not_searched": ["No attack on the inhibitor was searched, since none of the usual sorts suits it and this precursor."], "rates": {"celsius": [150, 250, 350], "gas_pressure_Pa": 10, "log10_collisions_with_a_site_per_second": [4.1, 4.1, 4.0], "the_whole_molecule": {"vibrations": "estimated", "entropy_of_adsorption_J_per_mol_K_at_250_C_and_1_bar": -215, "desorption": {"log10_rate_constant_per_second": {"r²SCAN+rVV10": [12.1, "at once", "at once"], "rev-vdW-DF2": ["at once", "at once", "at once"], "optB88-vdW": [10.4, 12.1, "at once"]}}, "log10_share_of_sites_taken_if_it_did_not_react": {"r²SCAN+rVV10": [-8.0, -9.4, -10.3], "rev-vdW-DF2": [-9.4, -10.6, -11.3], "optB88-vdW": [-6.2, -8.0, -9.1], "spread": [3.2, 2.6, 2.2]}}, "reactions": [{"equation": "Hf(NMe₂)₄ → C₈H₂₃HfN₄* + H*, by C–H scission", "note": "By r²SCAN+rVV10 at 150 °C its H could return within a second, so its rate holds only if that H is carried off.", "vibrations": "estimated", "over_its_transition_state_from_the_bound_molecule": {"log10_prefactor_per_second_at_250_C": 11.6, "arrhenius_activation_energy_eV_at_250_C": {"r²SCAN+rVV10": 0.73, "rev-vdW-DF2": 0.84, "optB88-vdW": 0.91}, "log10_rate_constant_per_second": {"r²SCAN+rVV10": [3.0, 4.6, 5.7], "rev-vdW-DF2": [1.6, 3.5, 4.8], "optB88-vdW": [0.8, 2.9, 4.3], "spread": [2.2, 1.7, 1.4]}}, "log10_reverse_rate_constant_per_second": {"r²SCAN+rVV10": [6.6, 8.0, 9.0], "rev-vdW-DF2": [8.1, 9.3, 10.1], "optB88-vdW": [8.6, 9.7, 10.4], "spread": [2.0, 1.7, 1.4]}, "log10_chance_that_a_colliding_molecule_reacts_before_it_leaves": {"r²SCAN+rVV10": [-9.1, -8.9, -8.6], "rev-vdW-DF2": [-12.0, -11.2, -10.5], "optB88-vdW": [-9.6, -9.2, -8.9], "spread": [2.9, 2.3, 1.9]}, "log10_rate_per_site_per_second_if_it_were_the_only_reaction": {"r²SCAN+rVV10": [-5.0, -4.8, -4.6], "rev-vdW-DF2": [-7.9, -7.1, -6.5], "optB88-vdW": [-5.4, -5.1, -4.9], "spread": [2.9, 2.3, 1.9]}}, {"equation": "Hf(NMe₂)₄ → Hf(NMe₂)₃* + NMe₂*"}]}}, "run_times": ["annealing of the layer with the learned potential PET-MAD and D3(BJ), 2 runs (160 to 175 atoms): 296 to 1,172 s each on 16 vCPUs (AMD EPYC, Intel Xeon).", "search for the precursor's poses on the layer with the learned potential PET-MAD and D3(BJ), 2 runs (197 to 212 atoms): 998 to 1,333 s each on 16 vCPUs (AMD EPYC).", "search for the precursor's reaction in the layer with the learned potential PET-MAD and D3(BJ), 4 runs (197 to 212 atoms): 3,686 to 5,866 s each on 16 vCPUs (AMD EPYC).", "r²SCAN+rVV10 relaxation of a molecule in the DFT code, with the learned potential PET-MAD choosing the steps (37 atoms): 169 s on 16 vCPUs (AMD EPYC).", "r²SCAN+rVV10 single point of a molecule in the DFT code, with a search for lower electronic states (37 atoms): 47 s on 16 vCPUs (AMD EPYC).", "r²SCAN+rVV10 relaxation, with the learned potential PET-MAD choosing the steps, 15 runs (160 to 212 atoms): 67 to 1,501 s each on 16 vCPUs (AMD EPYC, Intel Xeon).", "anneals by molecular dynamics, and relaxations with a learned potential, and not DFT, 7 runs (197 to 212 atoms): 55 to 190 s each on one shared H100.", "r²SCAN+rVV10 single point, with a search for lower electronic states, 11 runs (160 to 212 atoms): 1,814 to 5,483 s each on 16 vCPUs (AMD EPYC, Intel Xeon).", "r²SCAN+rVV10 search for a saddle in the DFT code, with the learned potential PET-MAD choosing the steps, 4 runs (197 to 212 atoms): 322 to 968 s each on 16 vCPUs (AMD EPYC).", "r²SCAN+rVV10 relaxation, with the learned potential PET-MAD choosing the steps (212 atoms): 2,661 s on 32 vCPUs (Intel Xeon).", "r²SCAN+rVV10 single point, with a search for lower electronic states (212 atoms): 612 s on 32 vCPUs (AMD EPYC).", "r²SCAN+rVV10 held relaxation, with the learned potential PET-MAD choosing the steps, 2 runs (197 to 212 atoms): 461 to 749 s each on 16 vCPUs (AMD EPYC).", "rev-vdW-DF2 single point, with a search for lower electronic states, 9 runs (160 to 212 atoms): 758 to 1,471 s each on 16 vCPUs (AMD EPYC, Intel Xeon).", "optB88-vdW single point, with a search for lower electronic states, 9 runs (160 to 212 atoms): 784 to 1,399 s each on 16 vCPUs (AMD EPYC).", "rev-vdW-DF2 single point of a molecule in the DFT code, with a search for lower electronic states (37 atoms): 23 s on 16 vCPUs (AMD EPYC).", "optB88-vdW single point of a molecule in the DFT code, with a search for lower electronic states (37 atoms): 24 s on 16 vCPUs (AMD EPYC).", "rev-vdW-DF2 single point, with a search for lower electronic states (212 atoms): 467 s on 32 vCPUs (AMD EPYC).", "optB88-vdW single point, with a search for lower electronic states (212 atoms): 526 s on 32 vCPUs (AMD EPYC)."]}